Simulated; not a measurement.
{"formula": "VCrCoGa", "space_group": "F-43m", "property": "optical response and colour of a metal", "method": {"name": "r²SCAN", "program": "dft", "known_error": "In our tests on 21 metals, its reflectance near 633 nm missed the measured one by 4 percentage points in the median, but by 19 to 28 in copper, TiN and AuAl₂, and in an earlier test by 38 in VN."}, "notes": ["The spectrum is that of independent particles, without local fields or spin–orbit coupling. The free electrons' damping isn't calculated, but taken as 0.1 eV. The transitions between bands are smeared by 0.1 eV, and their lifetimes, which would smooth peaks and dips, are left out.", "A reflectance is a flat surface's at normal incidence, and the colour is that of its mirror reflection in daylight. They and ε are means over polarisations. The film is free-standing and has that mean ε, and the sunlight is AM1.5G. The sphere is far smaller than the wavelength, and a value for a range is a mean over photon energy.", "These are the figures of the magnetic order that is given, and can change much with that order. The plasma energy and colour can be far off if the moments are false.", "The lowest plasmon is taken as the first energy at which ε₁ rises through zero with an ε₂ under 2, or under 5 if that zero is sharp. The strongest peak of energy loss can lie far higher. Over 8 eV ε₁ often grazes zero, so the plasmon can be many eV wide, and another zero could have counted. Its energy hasn't been tested against measurement.", "The remaining notes are on the crystal's structure and ground state.", "r²SCAN puts the magnetic metals Cr, Fe and Co too low in energy beside many of their compounds, so one that has been made can seem unstable, most of all where that element is among its competing phases.", "r²SCAN can give a metal moments that are too large, or that the real one lacks, and can choose the wrong order."], "values": {"unscreened_plasma_energy_of_free_electrons_eV": 2.84, "lowest_plasmon_eV": 16.59, "interband_onset_eV": null, "reflectance_percent": {"450 nm": 60, "550 nm": 57, "633 nm": 54, "650 nm": 53}, "permittivity_at_633_nm": {"ε1": 22, "ε2": 27}, "interband_ε2": {"0.5 eV": 22, "0.75 eV": 29, "1 eV": 17, "1.25 eV": 14, "1.5 eV": 16, "2 eV": 28, "3 eV": 20, "5 eV": 7.5}, "colour_CIELAB": {"L*": 80, "a*": -1, "b*": -4, "C*": 4}, "sunlight_absorbed_by_an_opaque_piece_percent": 47, "daylight_through_a_10_nm_film_percent": 13, "absorption_of_a_small_sphere_in_water_um2_per_um3": {"400 to 700 nm": 7.7, "700 to 1350 nm": 3.2}, "mean_interband_ε2_from_800_to_2500_nm": 20}, "structure": {"cell": {"a": 5.831}, "sites": [["V", "4a", 0, 0, 0], ["Cr", "4c", 0.25, 0.25, 0.25], ["Co", "4d", 0.75, 0.75, 0.75], ["Ga", "4b", 0.5, 0.5, 0.5]], "relaxed_in": "r²SCAN", "starting_structure": "a calculated one from the Open Quantum Materials Database"}, "ground_state": {"method": "r²SCAN", "program": "dft", "energy_above_hull_meV_per_atom": 130, "magnetic_order": "ferrimagnetic"}, "notes_on_the_results": {"notes": ["The mean ε₁ first rises through zero at 0.49 eV, but with an ε₂ of 28 that is too damped to count as a plasmon. The lowest zero that is sharp, or has little loss, is the plasmon at 16.59 eV.", "Up to 8 eV, the mean ε₂ of the transitions between bands has a local peak of 35 at 2.4 eV. It is already over 1 at 0.3 eV, the lowest energy that is looked at, so no onset is given. A clear window, in which it stays under 1 just above the plasmon, is looked for only where the plasmon lies under 5 eV.", "The absorption of a small sphere of it in water has no strong, clear peak between 0.5 and 5 eV, but rises to 71 μm² per μm³ by 5 eV. The sphere's plasmon needs ε₁ near −3.5 and a small ε₂."]}, "run_times": {"this_property": ["r²SCAN single point with independent-particle optics (4 atoms, 16×16×16 k-mesh, 61 bands, k·p interpolation between the k-points, spin-polarised): 1.8 min on 4 vCPUs (Intel Xeon)."]}}